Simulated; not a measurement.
{"formula": "SnO2", "space_group": "P4_2/mnm", "property": "point defect", "of": {"defect": "C on Sn's site"}, "method": {"name": "HSE06 supercell at one k-point, with the atoms relaxed from where r²SCAN left them after a search in PBEsol, and corrected for its size, with r²SCAN's changes of energy in a larger supercell of 144 atoms", "program": "VASP 6.6.1, with our DFT code for the band gap and the permittivities, and pydefect 0.10.1 for the correction", "known_error": "This sort of defect wasn't checked systematically, but donors' levels deeper than 0.1 eV were 0.3 eV from measured ones on average, and anion vacancies' 0.5 eV; those tests had no larger supercell and no relaxation in the hybrid. This method failed a later check on impurities of many sorts, though it would have passed without the cases in Ge. It missed 11 of 52 measured levels, and we allowed at most a fifth. With each missed one put at a band edge, it was off by 17% of the gap on average, and a guess of mid-gap by 24%. That leaves out 54 more, which it hadn't settled or hadn't been run for. Of the 33 in hosts other than Ge it missed 2, and was off by 9%, against that guess's 24%."}, "notes": ["Charges from +2 to −2 were calculated, in a supercell of 72 atoms whose images lie 9.5 Å apart. There, at one mean-value k-point, away from Γ, VASP relaxed 23 defect structures with PBEsol, and then, with r²SCAN, the best at each charge that the defect held. A relaxation stops, often at its first step in the second functional, once it is predicted to gain under 4 meV more in the first or 8 meV in the second, and that gain is counted. One that runs out of steps may have up to 50 meV left. The size correction (after Kumagai and Oba) uses a static permittivity of 9.6 to 11.9 by axis.", "An electron that might trap itself beside it wasn't sought. Only the nearest neighbours are listed, so longer bonds may be left out.", "The remaining notes are on the crystal's structure and ground state.", "The gap of an oxide of Zn, Cd, In or tetravalent Sn in r²SCAN is often half the real one."], "caution": "Some of these results are doubtful; see the notes after them.", "structure": {"cell": {"a": 4.76, "c": 3.201}, "sites": [["Sn", "2a", 0, 0, 0], ["O", "4f", 0.3059, 0.3059, 0]], "relaxed_in": "r²SCAN", "starting_structure": "a measured one from the Crystallography Open Database"}, "values": {"host_band_gap_eV": 2.84, "stable_charges": [1, 0], "transition_levels": [{"charges": "+1/0", "above_valence_band_eV": 1.18, "below_conduction_band_eV": 1.66}], "capture_of_a_carrier": {"charge_before": 1, "captures": "electron", "zero_phonon_line_eV": 1.66, "relaxation_energy_eV": 1.18, "mean_phonon_energy_meV": 62, "huang_rhys_factor": 19.1, "classical_barrier_to_nonradiative_capture_eV": 0.05, "emission_peak_if_radiative_eV": null, "emission_width_at_300_K_eV": null}}, "ground_state": {"method": "r²SCAN", "program": "our DFT code", "energy_above_hull_meV_per_atom": 0, "magnetic_order": "none"}, "notes_on_the_results": {"notes": ["VASP then relaxed the perfect cell and four of the defect's structures in HSE06, on the same lattice. The perfect cell's atoms hardly moved. The valence-band top is the perfect cell's highest level, moved by r²SCAN's step from its k-point to the true top, and the gap of 2.8 eV is HSE06's by our DFT code. These values leave out spin–orbit coupling, which hardly changes the ground state's gap.", "With r²SCAN, VASP also relaxed the states that are stable or nearly so in a larger supercell, of 144 atoms whose images lie 13.5 Å apart, and corrected them likewise. That changed their energies by +0.14 eV at +2, −0.04 eV at +1 and −0.04 eV at 0. HSE06 wasn't run in that cell, and its energies at those charges are given the same changes. A still larger cell might move a level by up to as much again, either way.", "As the Fermi level rises through the gap, the defect's charge goes from +1 to 0. (+1/0) lies 1.18 eV above the valence-band top and 1.66 eV below the conduction-band bottom. No negative state was found to be stable in the gap.", "Counting from the valence-band top, the study from r²SCAN's energies, in the same gap, has (+2/+1) at 0.00 eV; (+1/0) at 1.28 eV. Not all of that study's levels are settled.", "At a charge of 0, it has 3 O at 1.30 Å, where Sn had 6 O at 2.06 Å (of which 3 O are now 2.93 to 3.05 Å away), and lies 1.2 Å off the site. At a charge of +1, with one unpaired electron and 86% of the atoms' spin on one O, it has 3 O at 1.30 Å, where Sn had 6 O at 2.06 Å (of which 3 O are now 2.93 Å away), and lies 1.2 Å off the site.", "The defect's own relaxation in HSE06 gained 0.15 eV at +2, 0.17 eV at +1 and 0.03 eV at 0.", "At a charge of +1 the defect can capture an electron from the conduction-band bottom, which frees 1.66 eV. The atoms then move, by 2.0 amu^½ Å in mass-weighted distance, and give 1.18 eV to phonons, so the emission peaks at 0.48 eV. Of that relaxation, 0.30 eV is the correction for the cell's size, mostly for the ions' polarisation beyond it. The motion and its forces are only those within the cell. By the forces that set off that motion, the phonons' mean energy is 62 meV, and so the Huang–Rhys factor is 19. That makes the band 0.64 eV wide at half its height in the cold, and 0.70 eV at 300 K. The two states' parabolas cross 0.05 eV up, which is the classical barrier to capture without light. Any error in HSE06's gap passes into these energies. Stiff modes rule the phonons' mean energy, so the Huang–Rhys factor is a lower bound. By these energies so much of what the capture frees goes to phonons that it would hardly give light, so its peak and width are only for information. In our one test, HSE06 put the emission of C in GaN 0.6 eV too low.", "HSE06 often makes so wide a gap too narrow, by a few tenths of an eV or, in the widest, by over 2 eV, so levels may lie further from one edge or both than is given, and one just inside the true gap may be missed.", "The functionals r²SCAN and HSE06 agree that this defect can turn positive (a donor level), and that it is stable at a charge of +1 and 0. A level counts here however deep it is, and needn't dope the crystal. Further charges may be stable in r²SCAN. The one level that can be compared is (+1/0): r²SCAN and HSE06 put it 45% and 42% of the way up their gaps, and differ by 3% of the gap. These results aren't independent: the hybrid starts from r²SCAN's structures and spins and tries no other charge, and r²SCAN takes HSE06's band edges. The defect wasn't calculated in DD-RSH-CAM.", "Across a series of dopants on Sn's site in this crystal, r²SCAN, HSE06 and DD-RSH-CAM only partly agree on the trend of the levels that all three give as values. Among 12 dopants, 15 pairs of those levels have the same charges and lie at least 5% of the gap apart in some functional, and all three put 10 of these pairs in the same order. That leaves out any level that one of them doesn't settle, on which they may agree less. On whether a dopant can turn positive, negative, both or neither anywhere in the gap, they agree for 8 of the 12 whose stable charges all three give."]}, "run_times": {"this_property": ["Our DFT code, r²SCAN single point (6 atoms, 175 k-points): 2 s on 4 vCPUs (AMD EPYC).", "Our DFT code, HSE06 single point (6 atoms, 175 k-points): 9 s on 16 vCPUs (AMD EPYC).", "Our DFT code, r²SCAN single point with band energies (6 atoms, 250 k-points, bands at 4 k-points): 5 s on 4 vCPUs (AMD EPYC).", "Our DFT code, r²SCAN DFPT Γ-point phonons, permittivity and Born charges with their ground state (6 atoms, 192 k-points, further k-points of its own for the field's response): 4 s on one H100 GPU.", "pydefect, finite-size charge corrections, 37 runs: 2 to 6 s each on 4 vCPUs (AMD EPYC), summing to 1.8 min.", "Its runs, timed or not, include those on the perfect crystal, and the semilocal search for the defect's structures."]}}